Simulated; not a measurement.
{"formula": "MnFeTi(PO4)3", "space_group": "R3c", "property": "band gap and magnetic moments under pressure", "method": {"name": "r²SCAN+U (U = 1.7 eV on Mn, 2.5 eV on Fe and 1.4 eV on Ti), from cells of slightly less and more volume with the shape and atoms relaxed, at 0 K", "program": "dft", "known_error": "In our tests of r²SCAN on nine mostly stiff crystals without moments, the gap's dE/d ln V was on average 1.0 eV from the measured one and its dE/dP 7 meV per GPa, though a soft crystal's error per GPa can be many times that, and those tests say nothing of a magnet's slopes."}, "notes": ["The remaining notes are on the crystal's structure and ground state.", "In our tests on oxides, the gap in r²SCAN with a U missed measured ones by 0.5 eV on average, and was about as often too wide as too narrow.", "r²SCAN+U can choose the wrong magnetic order, or give one to a crystal that really has none."], "caution": "Some of these results are doubtful; see the notes after them.", "values": {"gap_slope_with_pressure_meV_per_GPa": null, "gap_slope_with_log_volume_eV": null, "least_direct_gap_slope_with_log_volume_eV": null, "log_moment_slope_with_log_volume": 0.07, "hydrostatic_bulk_modulus_GPa": 141}, "structure": {"cell": {"a": 8.572, "c": 20.961}, "sites": [["Mn", "6a", 0, 0, -0.0001], ["Fe", "6a", 0, 0, 0.1431], ["Ti", "6a", 0, 0, 0.3526], ["P", "18b", -0.0013, 0.2929, 0.2468], ["O", "18b", 0.0213, 0.1834, 0.9196], ["O", "18b", 0.1413, 0.4674, 0.8539], ["O", "18b", 0.1454, 0.4766, 0.9737], ["O", "18b", 0.1658, 0.4809, 0.2429]], "relaxed_in": "r²SCAN+U (U = 1.7 eV on Mn, 2.5 eV on Fe and 1.4 eV on Ti)", "starting_structure": "a calculated one from the Materials Project"}, "ground_state": {"method": "r²SCAN+U", "program": "dft", "energy_above_hull_meV_per_atom": 0, "band_gap_eV": 2.63, "magnetic_order": "antiferromagnetic"}, "notes_on_the_results": {"notes": ["With 2% less and more volume (steps of 0.02 in ln V), and the shape and atoms relaxed, in the same magnetic order, the pressure changes by +2.97 and −2.69 GPa, which is a bulk modulus of 141 GPa. Each 1% of volume changes a by 0.29% and c by 0.42%.", "The r²SCAN+U gap changes by −81 meV when squeezed and by +64 meV when stretched. Those make no single slope. The squeezed side alone gives a dE/d ln V of 4.05 eV and the stretched side 3.18, and neither counts as a result.", "The least direct gap changes by −81 meV when squeezed and by +64 meV when stretched. Those make no single slope. The squeezed side alone gives a dE/d ln V of 4.05 eV and the stretched side 3.18, and neither counts as a result.", "The integral of the spin density's size, which is 0.54 μB per atom, changes by −0.14% when squeezed and by +0.14% when stretched, so d ln m/d ln V is 0.07."]}, "run_times": {"this_property": ["r²SCAN+U relaxation in a fixed cell, 5 runs (36 atoms, 108 k-points, spin-polarised): from 89 s (2 steps) to 3.9 min (6 steps) on 16 vCPUs (Intel Xeon), summing to 14 min.", "r²SCAN+U single point with band energies, 3 runs (36 atoms, 108 k-points, bands at 30 k-points, spin-polarised): 70 to 93 s each on 16 vCPUs (Intel Xeon), summing to 4.1 min.", "Together these used 4.9 vCPU-hours."]}}